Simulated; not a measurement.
{"formula": "C11H9BrN4S", "space_group": "Pc", "property": "electric field gradients and quadrupole couplings", "method": {"name": "r²SCAN+rVV10", "program": "dft", "known_error": "In our tests on 74 crystals, 83 quadrupole couplings of various elements lay typically 10% from the measured ones, and within 25% four times in five, though small ones can be far off."}, "notes": ["The gradients are for atoms at rest. Vzz is the tensor's principal value of largest size. A coupling is the size of eQVzz/h, for the isotope's tabulated quadrupole moment Q (Stone, IAEA, INDC(NDS)-0833, 2021). A site's number counts its element's sites in the structure's order.", "Our tests had no ²H, and no ¹⁴N in a molecule. Where water or a CH₃, NH₃ or NH₄ group turns, a measured coupling is an average, and can be far smaller.", "The remaining notes are on the crystal's structure and ground state.", "In a crystal of molecules, the gap in r²SCAN+rVV10 was typically 35 to 45% narrower than by G₀W₀ in our tests."], "caution": "Some of these results are doubtful; see the notes after them.", "structure": {"cell": {"a": 3.936, "b": 13.285, "c": 10.775, "beta": 98.58}, "sites": [["C", "2a", 0, 0.0741, 0], ["C", "2a", 0.0654, 0.365, 0.5129], ["C", "2a", 0.1418, 0.401, 0.635], ["C", "2a", 0.1658, 0.2174, 0.089], ["C", "2a", 0.164, 0.2698, 0.4801], ["C", "2a", 0.203, 0.3267, 0.1098], ["C", "2a", 0.3272, 0.341, 0.7255], ["C", "2a", 0.3504, 0.21, 0.5723], ["C", "2a", 0.439, 0.2449, 0.6955], ["C", "2a", 0.6561, 0.1853, 0.7916], ["C", "2a", 0.7661, 0.0812, 0.7613], ["H", "2a", -0.0491, 0.3618, 0.1061], ["H", "2a", 0.0563, 0.4748, 0.6593], ["H", "2a", 0.1002, 0.2412, 0.3853], ["H", "2a", 0.3542, 0.34, 0.2014], ["H", "2a", 0.329, 0.3623, 0.0373], ["H", "2a", 0.3866, 0.368, 0.8209], ["H", "2a", 0.4257, 0.1358, 0.5452], ["H", "2a", 0.5871, 0.0462, 0.6868], ["H", "2a", 1.0195, 0.0826, 0.7315], ["N", "2a", 0.2009, 0.0539, 0.1051], ["N", "2a", 0.3077, 0.1451, 0.1611], ["N", "2a", 0.7619, 0.2306, 0.8967], ["N", "2a", 0.9704, 0.1765, 0.9848], ["S", "2a", 0.7763, 0.0061, 0.3916], ["Br", "2a", 0.8222, 0.4513, 0.39]], "relaxed_in": "r²SCAN+rVV10", "starting_structure": "a measured one from the Crystallography Open Database"}, "values": {"sites": {"C1": {"Vzz_1e21_V_per_m2": -1.44, "asymmetry": 0.93}, "C2": {"Vzz_1e21_V_per_m2": -3.68, "asymmetry": 0.57}, "C3": {"Vzz_1e21_V_per_m2": 2.58, "asymmetry": 0.27}, "C4": {"Vzz_1e21_V_per_m2": -2.36, "asymmetry": 0.36}, "C5": {"Vzz_1e21_V_per_m2": 2.67, "asymmetry": 0.25}, "C6": {"Vzz_1e21_V_per_m2": 1.07, "asymmetry": 0.47}, "C7": {"Vzz_1e21_V_per_m2": 3.18, "asymmetry": 0.09}, "C8": {"Vzz_1e21_V_per_m2": 3.16, "asymmetry": 0.08}, "C9": {"Vzz_1e21_V_per_m2": 2.17, "asymmetry": 0.63}, "C10": {"Vzz_1e21_V_per_m2": 2.91, "asymmetry": 0.27}, "C11": {"Vzz_1e21_V_per_m2": 2.93, "asymmetry": 0.61}, "H1": {"Vzz_1e21_V_per_m2": 2.8, "asymmetry": 0.05, "isotope": "2H", "quadrupole_coupling_size_MHz": 0.193, "highest_NQR_line_MHz": 0.147}, "H2": {"Vzz_1e21_V_per_m2": 2.9, "asymmetry": 0.07, "isotope": "2H", "quadrupole_coupling_size_MHz": 0.201, "highest_NQR_line_MHz": 0.154}, "H3": {"Vzz_1e21_V_per_m2": 2.81, "asymmetry": 0.07, "isotope": "2H", "quadrupole_coupling_size_MHz": 0.194, "highest_NQR_line_MHz": 0.149}, "H4": {"Vzz_1e21_V_per_m2": 2.79, "asymmetry": 0.03, "isotope": "2H", "quadrupole_coupling_size_MHz": 0.193, "highest_NQR_line_MHz": 0.146}, "H5": {"Vzz_1e21_V_per_m2": 2.77, "asymmetry": 0.03, "isotope": "2H", "quadrupole_coupling_size_MHz": 0.192, "highest_NQR_line_MHz": 0.145}, "H6": {"Vzz_1e21_V_per_m2": 2.88, "asymmetry": 0.05, "isotope": "2H", "quadrupole_coupling_size_MHz": 0.199, "highest_NQR_line_MHz": 0.152}, "H7": {"Vzz_1e21_V_per_m2": 2.83, "asymmetry": 0.07, "isotope": "2H", "quadrupole_coupling_size_MHz": 0.196, "highest_NQR_line_MHz": 0.15}, "H8": {"Vzz_1e21_V_per_m2": 2.47, "asymmetry": 0.06, "isotope": "2H", "quadrupole_coupling_size_MHz": 0.171, "highest_NQR_line_MHz": 0.131}, "H9": {"Vzz_1e21_V_per_m2": 2.71, "asymmetry": 0.05, "isotope": "2H", "quadrupole_coupling_size_MHz": 0.187, "highest_NQR_line_MHz": 0.142}, "N1": {"Vzz_1e21_V_per_m2": -7.95, "asymmetry": 0.81, "isotope": "14N", "quadrupole_coupling_size_MHz": 3.93, "highest_NQR_line_MHz": 3.74}, "N2": {"Vzz_1e21_V_per_m2": -8.68, "asymmetry": 0.59, "isotope": "14N", "quadrupole_coupling_size_MHz": 4.29, "highest_NQR_line_MHz": 3.85}, "N3": {"Vzz_1e21_V_per_m2": -9.84, "asymmetry": 0.72, "isotope": "14N", "quadrupole_coupling_size_MHz": 4.86, "highest_NQR_line_MHz": 4.52}, "N4": {"Vzz_1e21_V_per_m2": -7.11, "asymmetry": 0.63, "isotope": "14N", "quadrupole_coupling_size_MHz": 3.51, "highest_NQR_line_MHz": 3.19}, "S": {"Vzz_1e21_V_per_m2": -25.8, "asymmetry": 0.65, "isotope": "33S", "quadrupole_coupling_size_MHz": 43.2, "highest_NQR_line_MHz": 23.1}, "Br": {"Vzz_1e21_V_per_m2": 72.5, "asymmetry": 0.09, "Vzz_axis": "towards a neighbouring C", "isotope": "79Br", "quadrupole_coupling_size_MHz": 541, "highest_NQR_line_MHz": 271}}}, "ground_state": {"method": "r²SCAN+rVV10", "program": "dft", "energy_above_hull_meV_per_atom": 324, "magnetic_order": "none"}, "notes_on_the_results": {"notes": ["Among the atoms of Br, Vzz lies along 2 different directions.", "By Löwdin's projections, Br's p orbital along the axis of Vzz holds 1.21 electrons, and the two across it 1.94 each on average. These counts move charge from anions to cations, so they compare only between sites with like neighbours, and to about 0.03 electron. In our tests such counts followed large changes of a gradient, but not always those of about 10%.", "Where the asymmetry is near 1, Vzz's sign and axis say little."]}, "run_times": {"this_property": ["r²SCAN+rVV10 single point with electric field gradients (52 atoms, 90 k-points): 21 s on 16 vCPUs (AMD EPYC).", "r²SCAN+rVV10 single point (52 atoms, 90 k-points): 51 s on 16 vCPUs (AMD EPYC).", "Together these used 19 vCPU-minutes."]}}